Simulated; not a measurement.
{"material": "amorphous Ge₂Y₂O₇ on Si", "family": "amorphous insulators on silicon, germanium and other cubic channels", "design": {"channel": "Si", "host": "Ge", "guest": "Y", "share": 0.5, "nitrogen": 0}, "what": "one periodic stack of amorphous Ge₂Y₂O₇ and Si(001), with two interfaces", "formula": "Y22Ge22O93Si88", "method": "A stack is periodic, with two abrupt interfaces on Si(001), and has no native oxide, interlayer, hydrogen or fixed charge. The insulator has just enough extra anions to take the electrons of the faces' cut bonds. The insulator was melted and quenched between the faces by the learned potential PET-MAD, with every mass set to 25 u, under restraints that keep the channel whole, its back bonds free of anions, the anions apart and the film unpolarised. Then r²SCAN relaxed it for up to about eight steps at one k-point, with the channel's inner planes held, and lined up the two sides by the potentials at their atoms. The insulator's edges are medians over 6 cells of the glass alone, which PET-MAD quenched and r²SCAN relaxed. They are from PBE0 with 1/ε∞ of exact exchange, in one snapshot of PET-MAD's zero-point and 300 K vibrations. The channel's edges are HSE06's at r²SCAN's lattice, with the valence edge raised as spin–orbit coupling raises r²SCAN's. The code is our DFT code, but for the channel's lattice and spin–orbit shift and the glass's ε∞, which are VASP's.", "check_against_measurements": {"summary": "This method failed its check, against internal photoemission from one group on 12 channels and photoemission from seven groups on silicon. Between channels, a change in the insulator's conduction edge over the channel's valence edge was 0.68 eV off (root mean square), where 0.5 was allowed and predicting no change gives 0.70. A change of insulator was 0.69 eV off for electrons, against 0.64, and 0.87 for holes, against 0.92. Without silica, both were about twice as far off as predicting no change. Against internal photoemission, the conduction edges of insulators other than silica lay 0.5 eV too low on silicon, on average, and 0.5 eV too high on germanium. Barriers for holes were 0.7 eV too high on average, and Al₂O₃'s and HfO₂'s on silicon 0.9 to 2.3 eV too high. Nine of the alloy channels weren't compared, SiGe among them. The channel's gap, which the barrier for electrons subtracts, is unchecked, as are the density, the permittivity and the bonds.", "properties": {}}, "caveats": ["The potential feels no long-range field, and it sets where the ions near the interface end up, and so the interface's dipole. Melting eight pairs again in r²SCAN moved their mean barriers by up to 0.7 eV, and the standard errors leave that out.", "A stack has a gap if r²SCAN gives it over 0.3 eV at its one k-point. The others are averaged in, and the mean is unsound if they are the majority.", "By our own rule, a cell is partly crystallised if its cations' strongest Bragg peak is over half a perfect crystal's. Glassy ones have 0.15 to 0.4 of it, and some lie between.", "The hybrid's gaps of these glasses can miss those of real films by about 2 eV either way. Silica's is 9.9 eV against a measured 8.9 (Afanas'ev and Stesmans, 2000)."], "against_photoemission": "This very pair wasn't compared. In the check's Y₂O₃ on Si, the insulator's conduction edge over the channel's valence edge is 0.13 eV below the median of 2 series of measurements (whose values span 0.4 eV), and the barrier for holes is 0.14 eV below the median of 2 series of measurements (whose values span 0.8 eV). This design may miss by another amount.", "this_stack": {"electron_barrier_ev": null, "hole_barrier_ev": null, "r2scan_gap_at_one_k_point_ev": 0.071}, "mean_of_all_stacks": {"electron_barrier_ev": null, "hole_barrier_ev": null, "percent_with_a_gap": 40.0}, "partly_crystallised": false, "strongest_bragg_peak_of_the_cations": 0.221, "mean_atom_of_the_channel_faces": {"bonds_to_insulator_anions": 2.062, "bonds_to_insulator_cations": 0.0, "bonds_along_the_face": 0.0, "share_with_under_four_bonds": 0.0}, "largest_force_left_ev_angstrom": 0.03, "quench_ps": 14.1, "structure_from_learned_potential": {"lattice_angstrom": [[10.88, 0.0, 0.0], [0.0, 10.88, 0.0], [0.0, 0.0, 31.606]], "sites_fractional": [["Si", 0.9824, 0.9765, 0.4301], ["Si", 0.2784, 0.2668, 0.4319], ["Si", 0.0264, 0.5219, 0.4335], ["Si", 0.2251, 0.7366, 0.4248], ["Si", 0.5212, 0.0206, 0.4336], ["Si", 0.7387, 0.2181, 0.4265], ["Si", 0.4862, 0.4768, 0.4375], ["Si", 0.7755, 0.7679, 0.4364], ["Si", 0.1302, 0.3752, 0.3903], ["Si", 0.3793, 0.1233, 0.3882], ["Si", 0.1166, 0.8731, 0.3835], ["Si", 0.3796, 0.6205, 0.3908], ["Si", 0.6282, 0.3751, 0.3908], ["Si", 0.8789, 0.1152, 0.3846], ["Si", 0.6275, 0.8708, 0.392], ["Si", 0.8786, 0.6266, 0.3908], ["Si", 0.0029, 0.2512, 0.3455], ["Si", 0.2504, 0.0009, 0.3448], ["Si", 0.995, 0.7454, 0.3428], ["Si", 0.2524, 0.5004, 0.3454], ["Si", 0.5023, 0.2524, 0.3451], ["Si", 0.7459, 0.9943, 0.3442], ["Si", 0.5016, 0.7493, 0.3469], ["Si", 0.7518, 0.5009, 0.3469], ["Si", 0.125, 0.125, 0.3012], ["Si", 0.375, 0.375, 0.3012], ["Si", 0.125, 0.625, 0.3012], ["Si", 0.375, 0.875, 0.3012], ["Si", 0.625, 0.125, 0.3012], ["Si", 0.875, 0.375, 0.3012], ["Si", 0.625, 0.625, 0.3012], ["Si", 0.875, 0.875, 0.3012], ["Si", 0.0, 0.0, 0.2582], ["Si", 0.25, 0.25, 0.2582], ["Si", 0.0, 0.5, 0.2582], ["Si", 0.25, 0.75, 0.2582], ["Si", 0.5, 0.0, 0.2582], ["Si", 0.75, 0.25, 0.2582], ["Si", 0.5, 0.5, 0.2582], ["Si", 0.75, 0.75, 0.2582], ["Si", 0.125, 0.375, 0.2151], ["Si", 0.375, 0.125, 0.2151], ["Si", 0.125, 0.875, 0.2151], ["Si", 0.375, 0.625, 0.2151], ["Si", 0.625, 0.375, 0.2151], ["Si", 0.875, 0.125, 0.2151], ["Si", 0.625, 0.875, 0.2151], ["Si", 0.875, 0.625, 0.2151], ["Si", 0.0, 0.25, 0.1721], ["Si", 0.25, 0.0, 0.1721], ["Si", 0.0, 0.75, 0.1721], ["Si", 0.25, 0.5, 0.1721], ["Si", 0.5, 0.25, 0.1721], ["Si", 0.75, 0.0, 0.1721], ["Si", 0.5, 0.75, 0.1721], ["Si", 0.75, 0.5, 0.1721], ["Si", 0.125, 0.125, 0.1291], ["Si", 0.375, 0.375, 0.1291], ["Si", 0.125, 0.625, 0.1291], ["Si", 0.375, 0.875, 0.1291], ["Si", 0.625, 0.125, 0.1291], ["Si", 0.875, 0.375, 0.1291], ["Si", 0.625, 0.625, 0.1291], ["Si", 0.875, 0.875, 0.1291], ["Si", 0.0036, 0.9994, 0.0861], ["Si", 0.2537, 0.2455, 0.0831], ["Si", 0.0014, 0.4964, 0.0849], ["Si", 0.2584, 0.7432, 0.0877], ["Si", 0.5015, 0.9992, 0.0842], ["Si", 0.7527, 0.251, 0.0874], ["Si", 0.4997, 0.4981, 0.0867], ["Si", 0.7492, 0.7532, 0.0846], ["Si", 0.1285, 0.372, 0.0407], ["Si", 0.3801, 0.122, 0.0369], ["Si", 0.139, 0.8736, 0.0474], ["Si", 0.3783, 0.619, 0.0425], ["Si", 0.63, 0.3784, 0.0455], ["Si", 0.8798, 0.1297, 0.0451], ["Si", 0.6199, 0.871, 0.0391], ["Si", 0.8758, 0.6247, 0.0428], ["Si", 0.9926, 0.2567, 0.9976], ["Si", 0.2867, 0.9525, 0.9983], ["Si", 0.0291, 0.7341, 0.0063], ["Si", 0.2327, 0.519, 0.9975], ["Si", 0.5338, 0.2389, 0.9997], ["Si", 0.7345, 0.0261, 0.0036], ["Si", 0.4947, 0.7325, 0.9924], ["Si", 0.719, 0.5315, 0.0015], ["O", 0.2141, 0.1803, 0.8898], ["O", 0.0554, 0.0419, 0.4684], ["O", 0.5527, 0.296, 0.7904], ["O", 0.6378, 0.134, 0.9891], ["Y", 0.9629, 0.3647, 0.7071], ["Ge", 0.5454, 0.2912, 0.9026], ["Ge", 0.1981, 0.514, 0.7657], ["Ge", 0.4233, 0.8136, 0.5856], ["O", 0.0532, 0.6278, 0.6218], ["O", 0.1482, 0.0384, 0.6224], ["O", 0.5811, 0.525, 0.668], ["Y", 0.4581, 0.4731, 0.8002], ["Y", 0.2586, 0.0013, 0.5021], ["O", 0.0128, 0.38, 0.5566], ["O", 0.4173, 0.3449, 0.8708], ["O", 0.1337, 0.6267, 0.4477], ["Y", 0.0196, 0.7005, 0.6878], ["Ge", 0.1555, 0.2252, 0.7752], ["O", 0.5737, 0.2691, 0.6323], ["O", 0.999, 0.8158, 0.9665], ["O", 0.4644, 0.5972, 0.859], ["O", 0.8983, 0.4522, 0.8873], ["O", 0.546, 0.7918, 0.5485], ["O", 0.377, 0.2823, 0.7141], ["O", 0.2158, 0.1068, 0.7453], ["Y", 0.2242, 0.9616, 0.6846], ["O", 0.2813, 0.4861, 0.9515], ["O", 0.1155, 0.3759, 0.754], ["O", 0.851, 0.7323, 0.7334], ["O", 0.5999, 0.8359, 0.8807], ["Ge", 0.8637, 0.0588, 0.9168], ["O", 0.3842, 0.3659, 0.4487], ["O", 0.5437, 0.9626, 0.7785], ["O", 0.6519, 0.9178, 0.6704], ["O", 0.037, 0.9063, 0.7043], ["O", 0.7511, 0.8277, 0.8119], ["O", 0.1264, 0.1054, 0.5469], ["O", 0.2331, 0.2156, 0.4777], ["O", 0.2863, 0.2861, 0.8042], ["Y", 0.411, 0.3542, 0.5335], ["O", 0.2594, 0.2937, 0.5789], ["O", 0.7387, 0.1458, 0.8101], ["Ge", 0.2505, 0.1333, 0.5906], ["O", 0.9717, 0.1709, 0.714], ["O", 0.0871, 0.619, 0.9044], ["O", 0.2873, 0.5106, 0.5405], ["O", 0.2269, 0.7635, 0.6796], ["Y", 0.4247, 0.1421, 0.7598], ["O", 0.9025, 0.3555, 0.9747], ["O", 0.7252, 0.7021, 0.4778], ["O", 0.8451, 0.9852, 0.7527], ["O", 0.2934, 0.8428, 0.5521], ["O", 0.1047, 0.6335, 0.7497], ["Y", 0.036, 0.2329, 0.5033], ["O", 0.7275, 0.4868, 0.9526], ["O", 0.8006, 0.3538, 0.7596], ["O", 0.0424, 0.1986, 0.8108], ["Ge", 0.5314, 0.4213, 0.6292], ["O", 0.8714, 0.1751, 0.5443], ["O", 0.8605, 0.7715, 0.6336], ["O", 0.6733, 0.3758, 0.8851], ["O", 0.3256, 0.8284, 0.7659], ["O", 0.1422, 0.359, 0.6625], ["Y", 0.9193, 0.0586, 0.8221], ["O", 0.3318, 0.1597, 0.6439], ["O", 0.7725, 0.4269, 0.5268], ["O", 0.4645, 0.9938, 0.4801], ["Y", 0.7713, 0.4639, 0.8242], ["Ge", 0.9257, 0.4989, 0.5331], ["Ge", 0.9275, 0.0231, 0.7055], ["O", 0.5383, 0.4645, 0.5753], ["Ge", 0.4683, 0.865, 0.7442], ["O", 0.8226, 0.212, 0.9105], ["O", 0.8794, 0.876, 0.4466], ["O", 0.9805, 0.4563, 0.4777], ["Ge", 0.7637, 0.9034, 0.6338], ["O", 0.057, 0.1704, 0.9621], ["O", 0.9256, 0.5938, 0.8229], ["Y", 0.1632, 0.4638, 0.5953], ["Y", 0.638, 0.6136, 0.5329], ["O", 0.4725, 0.9553, 0.6078], ["O", 0.2622, 0.813, 0.467], ["O", 0.0004, 0.0235, 0.8906], ["O", 0.6367, 0.5446, 0.7827], ["O", 0.2398, 0.5513, 0.8185], ["O", 0.9975, 0.8469, 0.5642], ["O", 0.7794, 0.9793, 0.8746], ["O", 0.8729, 0.0233, 0.6522], ["Y", 0.2783, 0.585, 0.891], ["Ge", 0.2254, 0.1754, 0.9484], ["O", 0.8831, 0.5317, 0.691], ["O", 0.403, 0.6858, 0.6156], ["Y", 0.3841, 0.6388, 0.6815], ["Ge", 0.9536, 0.7091, 0.5869], ["Ge", 0.8136, 0.3713, 0.9262], ["O", 0.3848, 0.8455, 0.9868], ["O", 0.8327, 0.6139, 0.5643], ["Ge", 0.6895, 0.2359, 0.7663], ["O", 0.37, 0.1004, 0.5517], ["Ge", 0.2956, 0.3053, 0.6688], ["Ge", 0.8694, 0.8323, 0.7739], ["O", 0.6044, 0.2161, 0.5298], ["O", 0.5232, 0.5106, 0.4855], ["Y", 0.5644, 0.0122, 0.5468], ["O", 0.129, 0.6274, 0.9944], ["O", 0.8165, 0.2502, 0.4697], ["O", 0.6326, 0.1204, 0.4414], ["O", 0.8066, 0.9826, 0.9607], ["Y", 0.1823, 0.7652, 0.803], ["O", 0.6242, 0.1617, 0.7233], ["O", 0.3976, 0.0882, 0.8297], ["O", 0.4197, 0.9844, 0.7072], ["O", 0.9093, 0.7658, 0.8872], ["Y", 0.7031, 0.5958, 0.7183], ["Ge", 0.9542, 0.6057, 0.8769], ["Y", 0.1021, 0.8596, 0.9118], ["O", 0.4773, 0.6881, 0.9397], ["Ge", 0.7627, 0.8047, 0.8673], ["Y", 0.967, 0.0295, 0.5847], ["O", 0.3431, 0.5215, 0.7422], ["Ge", 0.5598, 0.6791, 0.8921], ["O", 0.5094, 0.3173, 0.9564], ["O", 0.3636, 0.4384, 0.6426], ["O", 0.7131, 0.64, 0.8765], ["Y", 0.218, 0.6807, 0.5197], ["Y", 0.5411, 0.09, 0.6623], ["O", 0.5294, 0.7334, 0.7207], ["O", 0.2251, 0.9932, 0.9527], ["Ge", 0.7535, 0.2654, 0.523], ["O", 0.0435, 0.6163, 0.5407], ["O", 0.6229, 0.6445, 0.9983], ["O", 0.2354, 0.7787, 0.8686], ["O", 0.5496, 0.1368, 0.8958], ["O", 0.7441, 0.9709, 0.5837], ["Ge", 0.3283, 0.2125, 0.8539], ["O", 0.0032, 0.87, 0.8031], ["Y", 0.5903, 0.0206, 0.8428]]}, "structure_after_r2scan": {"lattice_angstrom": [[10.88, 0.0, 0.0], [0.0, 10.88, 0.0], [0.0, 0.0, 31.606]], "sites_fractional": [["Si", 0.9781, 0.9773, 0.4291], ["Si", 0.2733, 0.2705, 0.43], ["Si", 0.0229, 0.5251, 0.4324], ["Si", 0.2211, 0.7388, 0.4244], ["Si", 0.5177, 0.0239, 0.4318], ["Si", 0.735, 0.2196, 0.4246], ["Si", 0.4815, 0.4788, 0.4358], ["Si", 0.7721, 0.7695, 0.4348], ["Si", 0.1259, 0.378, 0.3893], ["Si", 0.3754, 0.1256, 0.3872], ["Si", 0.1142, 0.8746, 0.3828], ["Si", 0.3766, 0.6236, 0.3906], ["Si", 0.625, 0.3773, 0.3901], ["Si", 0.8763, 0.1167, 0.3836], ["Si", 0.6241, 0.8725, 0.3913], ["Si", 0.8755, 0.6279, 0.3899], ["Si", 0.0018, 0.251, 0.3448], ["Si", 0.2494, 0.0003, 0.3442], ["Si", 0.9942, 0.7451, 0.3424], ["Si", 0.2519, 0.5014, 0.345], ["Si", 0.5015, 0.2526, 0.3446], ["Si", 0.7446, 0.9937, 0.3438], ["Si", 0.5006, 0.7494, 0.3463], ["Si", 0.7509, 0.5007, 0.3462], ["Si", 0.125, 0.125, 0.3012], ["Si", 0.375, 0.375, 0.3012], ["Si", 0.125, 0.625, 0.3012], ["Si", 0.375, 0.875, 0.3012], ["Si", 0.625, 0.125, 0.3012], ["Si", 0.875, 0.375, 0.3012], ["Si", 0.625, 0.625, 0.3012], ["Si", 0.875, 0.875, 0.3012], ["Si", 0.0, 0.0, 0.2582], ["Si", 0.25, 0.25, 0.2582], ["Si", 0.0, 0.5, 0.2582], ["Si", 0.25, 0.75, 0.2582], ["Si", 0.5, 0.0, 0.2582], ["Si", 0.75, 0.25, 0.2582], ["Si", 0.5, 0.5, 0.2582], ["Si", 0.75, 0.75, 0.2582], ["Si", 0.125, 0.375, 0.2151], ["Si", 0.375, 0.125, 0.2151], ["Si", 0.125, 0.875, 0.2151], ["Si", 0.375, 0.625, 0.2151], ["Si", 0.625, 0.375, 0.2151], ["Si", 0.875, 0.125, 0.2151], ["Si", 0.625, 0.875, 0.2151], ["Si", 0.875, 0.625, 0.2151], ["Si", 0.0, 0.25, 0.1721], ["Si", 0.25, 0.0, 0.1721], ["Si", 0.0, 0.75, 0.1721], ["Si", 0.25, 0.5, 0.1721], ["Si", 0.5, 0.25, 0.1721], ["Si", 0.75, 0.0, 0.1721], ["Si", 0.5, 0.75, 0.1721], ["Si", 0.75, 0.5, 0.1721], ["Si", 0.125, 0.125, 0.1291], ["Si", 0.375, 0.375, 0.1291], ["Si", 0.125, 0.625, 0.1291], ["Si", 0.375, 0.875, 0.1291], ["Si", 0.625, 0.125, 0.1291], ["Si", 0.875, 0.375, 0.1291], ["Si", 0.625, 0.625, 0.1291], ["Si", 0.875, 0.875, 0.1291], ["Si", 0.0013, 0.0014, 0.086], ["Si", 0.2503, 0.2478, 0.0827], ["Si", 0.001, 0.4971, 0.0846], ["Si", 0.2546, 0.7462, 0.0874], ["Si", 0.498, 0.001, 0.0843], ["Si", 0.7513, 0.2517, 0.0873], ["Si", 0.4983, 0.4995, 0.0865], ["Si", 0.7484, 0.7525, 0.0848], ["Si", 0.1249, 0.3735, 0.0392], ["Si", 0.3742, 0.122, 0.0373], ["Si", 0.1336, 0.8753, 0.047], ["Si", 0.3742, 0.6209, 0.0432], ["Si", 0.6266, 0.3775, 0.0454], ["Si", 0.8762, 0.1298, 0.0445], ["Si", 0.6184, 0.8722, 0.0407], ["Si", 0.8731, 0.6241, 0.0431], ["Si", 0.9839, 0.2587, 0.9968], ["Si", 0.2806, 0.9541, 0.9982], ["Si", 0.0236, 0.7352, 0.006], ["Si", 0.2301, 0.5235, 0.9965], ["Si", 0.5274, 0.2387, 0.0001], ["Si", 0.7279, 0.0272, 0.0042], ["Si", 0.4926, 0.7369, 0.9932], ["Si", 0.7144, 0.5316, 0.0017], ["O", 0.1994, 0.1797, 0.8886], ["O", 0.0495, 0.0437, 0.4675], ["O", 0.5369, 0.3025, 0.7896], ["O", 0.6303, 0.1333, 0.9889], ["Y", 0.948, 0.3742, 0.7049], ["Ge", 0.5284, 0.2953, 0.9027], ["Ge", 0.184, 0.5196, 0.7635], ["Ge", 0.414, 0.8231, 0.584], ["O", 0.0378, 0.6311, 0.6215], ["O", 0.1389, 0.0462, 0.6195], ["O", 0.5673, 0.5376, 0.6656], ["Y", 0.4433, 0.4802, 0.7985], ["Y", 0.2526, 0.0099, 0.4993], ["O", 0.0003, 0.3818, 0.5553], ["O", 0.3998, 0.3496, 0.8708], ["O", 0.1285, 0.6303, 0.4471], ["Y", 0.0039, 0.7085, 0.6863], ["Ge", 0.1395, 0.2314, 0.7737], ["O", 0.5652, 0.2795, 0.6326], ["O", 0.9863, 0.8118, 0.9655], ["O", 0.4481, 0.6007, 0.8593], ["O", 0.8824, 0.4517, 0.8855], ["O", 0.5365, 0.7967, 0.5474], ["O", 0.3573, 0.2884, 0.7128], ["O", 0.2002, 0.1107, 0.745], ["Y", 0.2079, 0.9703, 0.6819], ["O", 0.2769, 0.4951, 0.95], ["O", 0.1022, 0.3816, 0.7517], ["O", 0.8342, 0.7457, 0.7305], ["O", 0.5833, 0.838, 0.8772], ["Ge", 0.8471, 0.0601, 0.9164], ["O", 0.3792, 0.3687, 0.4472], ["O", 0.527, 0.9692, 0.777], ["O", 0.6419, 0.9298, 0.6674], ["O", 0.0212, 0.9146, 0.7016], ["O", 0.739, 0.8407, 0.8096], ["O", 0.1188, 0.1104, 0.5444], ["O", 0.225, 0.2202, 0.4754], ["O", 0.2685, 0.2913, 0.8038], ["Y", 0.4006, 0.3648, 0.5313], ["O", 0.2459, 0.3026, 0.5753], ["O", 0.7195, 0.1486, 0.8097], ["Ge", 0.2409, 0.1422, 0.5875], ["O", 0.9634, 0.1806, 0.7076], ["O", 0.0691, 0.6156, 0.9038], ["O", 0.2781, 0.523, 0.5386], ["O", 0.2114, 0.7724, 0.6783], ["Y", 0.408, 0.1485, 0.7583], ["O", 0.8909, 0.3543, 0.9734], ["O", 0.7199, 0.7043, 0.4761], ["O", 0.8309, 0.0003, 0.7492], ["O", 0.2861, 0.8572, 0.5503], ["O", 0.0894, 0.6384, 0.7476], ["Y", 0.0279, 0.2384, 0.5012], ["O", 0.7213, 0.4945, 0.9521], ["O", 0.787, 0.3539, 0.7593], ["O", 0.0207, 0.2058, 0.8073], ["Ge", 0.52, 0.4305, 0.6277], ["O", 0.8635, 0.1768, 0.5419], ["O", 0.8469, 0.7784, 0.6304], ["O", 0.6572, 0.3786, 0.8853], ["O", 0.3128, 0.8274, 0.7651], ["O", 0.1296, 0.3713, 0.6601], ["Y", 0.9015, 0.0657, 0.8221], ["O", 0.3205, 0.1714, 0.6407], ["O", 0.7631, 0.4295, 0.5249], ["O", 0.4595, 0.9972, 0.4782], ["Y", 0.7554, 0.4664, 0.8224], ["Ge", 0.915, 0.5012, 0.5313], ["Ge", 0.914, 0.0336, 0.7016], ["O", 0.528, 0.4717, 0.5737], ["Ge", 0.4521, 0.8717, 0.7426], ["O", 0.8066, 0.2127, 0.9094], ["O", 0.8757, 0.8769, 0.446], ["O", 0.9735, 0.4608, 0.4763], ["Ge", 0.7517, 0.9118, 0.6302], ["O", 0.0471, 0.1706, 0.9614], ["O", 0.9103, 0.5935, 0.8213], ["Y", 0.1504, 0.4716, 0.5925], ["Y", 0.6284, 0.6196, 0.5309], ["O", 0.4632, 0.9651, 0.6057], ["O", 0.2558, 0.8176, 0.4664], ["O", 0.9837, 0.0252, 0.8898], ["O", 0.6214, 0.5503, 0.7808], ["O", 0.2239, 0.5561, 0.8163], ["O", 0.9955, 0.8461, 0.562], ["O", 0.7613, 0.982, 0.8748], ["O", 0.863, 0.0299, 0.6479], ["Y", 0.2582, 0.5831, 0.8881], ["Ge", 0.2138, 0.1745, 0.9474], ["O", 0.8653, 0.5409, 0.6907], ["O", 0.3853, 0.6967, 0.6139], ["Y", 0.3688, 0.6474, 0.6796], ["Ge", 0.9419, 0.712, 0.5854], ["Ge", 0.7992, 0.3729, 0.9253], ["O", 0.3832, 0.8502, 0.988], ["O", 0.8217, 0.6181, 0.5618], ["Ge", 0.673, 0.2393, 0.7656], ["O", 0.3626, 0.1115, 0.5492], ["Ge", 0.2817, 0.3149, 0.6665], ["Ge", 0.8536, 0.8477, 0.7702], ["O", 0.5965, 0.2218, 0.5279], ["O", 0.5171, 0.5128, 0.484], ["Y", 0.5547, 0.0197, 0.5442], ["O", 0.1269, 0.6321, 0.9941], ["O", 0.8119, 0.2543, 0.4678], ["O", 0.6306, 0.1214, 0.4406], ["O", 0.7953, 0.9813, 0.9606], ["Y", 0.1645, 0.7715, 0.8014], ["O", 0.6057, 0.1681, 0.7224], ["O", 0.3805, 0.093, 0.8276], ["O", 0.4032, 0.9906, 0.7055], ["O", 0.895, 0.7682, 0.8845], ["Y", 0.687, 0.607, 0.7165], ["Ge", 0.937, 0.6064, 0.8755], ["Y", 0.0866, 0.8629, 0.9113], ["O", 0.4806, 0.6958, 0.941], ["Ge", 0.7483, 0.8096, 0.8646], ["Y", 0.9596, 0.0307, 0.5811], ["O", 0.3295, 0.5283, 0.7403], ["Ge", 0.5471, 0.6826, 0.891], ["O", 0.5009, 0.3187, 0.9572], ["O", 0.3526, 0.4463, 0.6405], ["O", 0.6989, 0.6446, 0.8734], ["Y", 0.2043, 0.6948, 0.5206], ["Y", 0.5267, 0.0988, 0.6607], ["O", 0.5149, 0.7426, 0.718], ["O", 0.2162, 0.992, 0.9527], ["Ge", 0.7462, 0.2682, 0.5208], ["O", 0.0347, 0.615, 0.5408], ["O", 0.6162, 0.6434, 0.002], ["O", 0.2152, 0.7788, 0.8671], ["O", 0.5254, 0.141, 0.8946], ["O", 0.735, 0.9741, 0.5795], ["Ge", 0.3137, 0.2163, 0.8531], ["O", 0.9879, 0.8807, 0.7998], ["Y", 0.571, 0.0237, 0.842]]}, "definitions": "The barrier for holes is the channel's valence edge less the insulator's, and that for electrons is the insulator's conduction edge less the channel's. By our own rule, the glass's valence edge passes over one filled level for every 20 anions, which in oxides usually puts it 0.2 to 0.7 eV under the highest, and with nitrogen can put it further. Its conduction edge passes over up to as many empty levels that are spread over fewer than ten atoms.", "notes_on_the_results": {"why_null": "Most of this design's stacks have no gap, so charge can cross their interfaces and pin the line-up. The mean barriers are left null, as are those of each stack with no gap."}, "run_times": ["r²SCAN and HSE06 on the channel's crystal in our DFT code (8 atoms): 26 s on 16 vCPUs (Intel Xeon).", "melt, quench and vibrations of the glass with PET-MAD, 6 runs (110 atoms): 1,279 to 2,156 s each on 4 vCPUs (AMD EPYC, Intel Xeon).", "r²SCAN relaxation of the glass in our DFT code, 6 runs (110 atoms): 194 to 451 s each on 16 vCPUs (AMD EPYC, Intel Xeon).", "levels of the glass in our DFT code, once with HSE06 and twice with dielectric-dependent PBE0, 6 runs (110 atoms): 304 to 824 s each on 16 vCPUs (AMD EPYC, Intel Xeon).", "melt and quench of the insulator on the channel with PET-MAD, 10 runs (225 atoms): 1,049 to 1,300 s each on 16 vCPUs (AMD EPYC).", "r²SCAN relaxation of the stack in our DFT code, 10 runs (225 atoms): 110 to 532 s each on 16 vCPUs (AMD EPYC, Intel Xeon)."]}